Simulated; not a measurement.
{"what": "The least recoil energy that knocks Br off a surface, as in sputtering and in the ion step of plasma atomic layer etching", "surface": "hydroxylated monoclinic HfO₂(-111), with 2.3 terminal OH and 2.3 bridging OH per nm², then modified (OH replaced by Br: 4 in the cell, or 3.1 per nm²)", "kick": "It's given to the Br atom, along the outward normal.", "series": "Other records change the material, its ending, the modifier, its coverage, the kicked atoms or the angle.", "method": "Born–Oppenheimer molecular dynamics in plane-wave PAW DFT, with r²SCAN in VASP, a cutoff of 400 eV and no dipole correction. It has Γ alone, Gaussian smearing of 0.08 eV, whose free energy it follows, and the PAW files Br, H, Hf_pv and O.", "search": "The kicked atoms are given one common velocity, and the rest start still, at 0 K. Velocity Verlet moves them on VASP's forces, with no thermostat and a time step that keeps each move under about 0.1 Å. As bonds stretch, the electrons are solved again from spin-polarised starts, and a lower state is taken. A trial near the threshold then goes back to about where that state became the lower. The energy that it still gains is added to the outward motion of the kicked atoms and their ligands. A trial ends once the leading atom has turned back, or has come clear, with whatever it carries, by 2.5 Å more than the covalent radii's sum and at least 4 Å, or by 0.8 Å less once it's over the whole slab and pulled by under 0.2 eV/Å. One that does neither in 1.6 ps or 700 steps, or that nears the slab's next image, counts as not leaving. One that is clear counts as leaving if it has energy to spare. That is its kinetic energy along the normal, less the binding that remains and the numerical drift of the total energy, of which a hot molecule, or one with atoms that weren't kicked, is charged only its rise's share. The binding comes from the slab and the fragment calculated apart, each neutral and as it stands. Kicks are tried until one that takes it off and one that doesn't lie within 6%. That assumes that a stronger kick never does less, which can fail where the atom runs into others or can take them with it. Where that seemed likely, a weaker kick was tried too.", "limits": "This is one site and one direction, and counts only the first flight. What leaves is taken to be neutral, and the electrons stay in their lowest state that was found. Their total spin is free to change, which a real flight may be too quick for, and would then cost more. There are no vibrations, which would spread the threshold, and no spin–orbit coupling, which would lower it for a heavy open-shell atom. It isn't the ion energy at which sputtering begins, since an ion passes on only part of its energy, and that has to be turned outwards.", "check_against_measurements": "Three thresholds in r²SCAN were checked against electron-beam damage. A threshold's largest part is the energy to free an atom, which was checked by 24 elements' cohesive energies, without zero-point or spin–orbit terms. In r²SCAN those are a mean of 0.36 eV (6%) off, and the differences between elements 0.51 eV (25%), of which 94% have the right sign. The three thresholds meet the marks that were set beforehand, and those differences miss theirs, of 20%. Neither check has a surface of this sort, so it's unchecked.", "slab": "Hf₃₆Br₄H₈O₇₄, over 131 Å². The slab was cut from the bulk crystal, with 3 trilayers, of which the lowest is held. Water was split on it, at places that were sought with the learned potential PET-MAD and ranked in r²SCAN+rVV10. Its back has the same ending, which is held too. Of the surface before its modification: A terminal OH can lean over to bridge two Hf at almost no change of energy, so an adsorbate can move it. On the like face of ZrO₂ every OH is bridging. The modified layer is the lowest, in r²SCAN+rVV10 in our DFT code, of those that learned potentials proposed after 5,537 trial structures. A plasma leaves a layer that is less ordered, and often thicker. Its lattice is r²SCAN+rVV10's, from our DFT code. Its free atoms were relaxed in r²SCAN in VASP, to a largest force of 0.04 eV/Å.", "threshold_in_r²SCAN": {"eV": 6.02, "between_eV": [5.714, 6.028], "found": "where the spare energy vanishes, by interpolation", "the_Br_leaves_just_above_it_as": "Br", "ratio_to_the_frozen_removal_energy": 1.17}, "doubts": ["Some of these results are doubtful; see the notes after them."], "the_kicked_atoms": {"about": "In r²SCAN, before the kick. Bonds are judged by distance, up to 1.25 times the covalent radii's sum, but none is counted between a compound's cations, and only one for an H on a non-metal. Bader's charges scatter by about 0.1 e between like atoms.", "kicked_mass_Da": 79.9, "depth_of_the_Br_under_the_highest_atom_Å": 0.29, "bonds_to_the_rest_Å": {"Br–Hf": [2.67, 2.82]}, "Bader_charges_e": {"the_kicked_Br": -0.63, "mean_of_the_atoms_that_hold_it": {"Hf": 2.58}}, "the_slab's_gap_on_these_k_points_eV": 4.08}, "frozen_removal_energy": {"about": "The energy to take the kicked atoms far away with every atom frozen, theirs and the slab's, as single points on the r²SCAN structure. The slab and the free atoms are each neutral, and each the lowest that a few starting spins led to. The other methods start from r²SCAN's electronic states, and only rVV10 has long-range dispersion. Nothing relaxes, so it's more than a desorption energy.", "eV": {"r²SCAN": 5.12, "r²SCAN+rVV10": 5.31, "PBEsol": 5.2, "RPBE": 4.45, "HSE06": 4.96}, "the_methods": "agree that it costs energy", "spread_eV": 0.86, "spread_%_of_r²SCAN's": 16.8, "moments_in_r²SCAN_μB": {"free Br": 1, "the slab that is left": 1.0}}, "trials_in_r²SCAN": [{"kick_eV": 5.714, "outcome": "Br comes clear, but would fall back", "after_fs": 148, "steps_calculated": 99, "highest_rise_Å": 3.63, "kinetic_energy_along_the_normal_eV": 1.1, "binding_that_remains_eV": 1.37, "spare_eV": -0.3, "drift_of_the_total_energy_%_of_the_kick": 0.7}, {"kick_eV": 6.028, "outcome": "Br leaves", "after_fs": 138, "steps_calculated": 92, "highest_rise_Å": 3.63, "kinetic_energy_along_the_normal_eV": 1.44, "binding_that_remains_eV": 1.38, "spare_eV": 0.01, "drift_of_the_total_energy_%_of_the_kick": 0.8}, {"kick_eV": 6.36, "outcome": "Br leaves", "after_fs": 129, "steps_calculated": 86, "highest_rise_Å": 3.61, "kinetic_energy_along_the_normal_eV": 1.79, "binding_that_remains_eV": 1.38, "spare_eV": 0.36, "drift_of_the_total_energy_%_of_the_kick": 0.8}, {"kick_eV": 7.474, "outcome": "Br leaves", "after_fs": 108, "steps_calculated": 72, "highest_rise_Å": 3.56, "kinetic_energy_along_the_normal_eV": 2.96, "binding_that_remains_eV": 1.34, "spare_eV": 1.57, "drift_of_the_total_energy_%_of_the_kick": 0.7}], "the_slowest_flight_that_left": {"about": "In r²SCAN, after the kick of 6.028 eV. The rise, the kinetic energy and the pull are along the normal, for the centre of mass of the kicked atoms with any ligands that hung on them, less any that have broken away. Their moment is that within the PAW spheres, which hold only part of it.", "columns": ["fs", "rise_Å", "kinetic_energy_eV", "the_cell's_potential_energy_eV", "pull_back_eV_per_Å", "moment_μB"], "rows": [[14.8, 0.55, 5.32, 0.7, 1.98, 0.0], [28.3, 1.01, 4.37, 1.61, 2.0, 0.0], [44.8, 1.52, 3.45, 2.48, 1.64, 0.0], [62.8, 2.01, 2.74, 3.12, 1.27, 0.0], [83.8, 2.52, 2.18, 3.66, 0.94, 0.0], [106.3, 3.01, 1.79, 4.06, 0.68, 0.0], [131.8, 3.51, 1.49, 4.35, 0.49, 0.0]], "hardest_pull_eV_per_Å": 2.1, "at_a_rise_of_Å": 0.76, "as_Br_comes_clear": {"angle_from_the_normal_deg": 15, "kinetic_energy_of_its_sideways_motion_eV": 0.1, "kinetic_energy_of_the_slab_eV": 0.14, "largest_move_of_an_atom_of_the_slab_Å": 0.2}}, "least_energy_of_a_particle_that_could_give_the_kick": {"about": "By the kinematics of one elastic head-on collision, from the r²SCAN threshold. They hold only for one direct hit from behind the atom, as by an electron that has crossed a thin foil, and aren't thresholds for a plasma's ions.", "an_ion_eV": {"He": 33.1, "Ne": 9.34, "Ar": 6.77, "Kr": 6.02, "Xe": 6.39}, "an_electron_keV": 185.0}, "tests_of_the_method": {"The frozen removal energy in r²SCAN on a shifted 2×2 mesh": {"eV": 5.14, "difference_eV": 0.01, "difference_%": 0.3}}, "structure": {"about": "In Å, with atoms counted from 0.", "cell": [[11.87, 0.0, 0.0], [-4.945, 11.033, 0.0], [0.0, 0.0, 25.2]], "symbols": ["H", "H", "H", "O", "O", "O", "H", "H", "H", "O", "O", "O", "O", "O", "O", "O", "O", "O", "Hf", "Hf", "Hf", "O", "O", "O", "Hf", "Hf", "Hf", "Hf", "Hf", "Hf", "O", "O", "O", "Hf", "Hf", "Hf", "O", "O", "O", "O", "O", "O", "O", "O", "O", "O", "O", "O", "O", "O", "O", "O", "O", "O", "Hf", "Hf", "Hf", "Hf", "Hf", "Hf", "O", "O", "O", "Hf", "Hf", "Hf", "O", "O", "O", "Hf", "Hf", "Hf", "O", "O", "O", "O", "O", "O", "O", "O", "O", "O", "O", "O", "O", "O", "O", "O", "O", "O", "Hf", "Hf", "Hf", "O", "O", "O", "Hf", "Hf", "Hf", "Hf", "Hf", "Hf", "O", "O", "O", "Hf", "Hf", "Hf", "O", "O", "O", "O", "O", "O", "O", "O", "Br", "Br", "Br", "H", "Br", "H"], "positions": [[0.148, 4.439, 2.0], [6.411, 8.122, 2.001], [5.751, 0.775, 2.004], [0.933, 4.409, 2.553], [7.196, 8.091, 2.554], [6.536, 0.742, 2.556], [1.708, 5.995, 2.787], [-3.897, 9.674, 2.787], [7.313, 2.317, 2.789], [2.221, 6.74, 3.193], [-3.384, 10.418, 3.194], [7.827, 3.063, 3.194], [-0.62, 7.793, 3.717], [10.59, 0.437, 3.717], [4.985, 4.115, 3.717], [4.84, 7.878, 3.891], [4.18, 0.523, 3.891], [-1.425, 4.201, 3.891], [9.5, 2.307, 4.263], [-1.71, 9.662, 4.263], [3.895, 5.984, 4.263], [2.403, 9.348, 4.307], [8.008, 5.67, 4.308], [1.743, 1.992, 4.309], [-1.849, 6.241, 4.467], [4.416, 9.918, 4.467], [3.756, 2.563, 4.468], [0.655, 3.841, 4.484], [6.92, 7.519, 4.484], [6.26, 0.164, 4.485], [-2.957, 8.05, 4.527], [8.253, 0.694, 4.528], [2.648, 4.372, 4.528], [1.168, 7.764, 4.787], [0.508, 0.409, 4.787], [6.774, 4.087, 4.787], [0.213, 5.793, 5.187], [6.478, 9.47, 5.187], [5.817, 2.116, 5.188], [-0.556, 2.245, 5.378], [5.71, 5.923, 5.378], [0.104, 9.6, 5.378], [2.897, 6.879, 5.728], [-2.708, 10.556, 5.728], [8.502, 3.201, 5.728], [-1.886, 6.479, 6.426], [4.374, 10.149, 6.422], [3.711, 2.782, 6.421], [6.621, 0.16, 6.8], [7.286, 7.522, 6.794], [1.017, 3.851, 6.789], [0.863, 7.666, 6.943], [6.466, 3.982, 6.943], [0.197, 0.304, 6.94], [-0.11, 5.664, 7.275], [5.5, 1.981, 7.27], [6.157, 9.335, 7.271], [5.99, 5.98, 7.573], [-0.278, 2.305, 7.562], [0.38, 9.657, 7.593], [4.222, 0.405, 7.535], [4.876, 7.763, 7.501], [-1.391, 4.093, 7.502], [-2.692, 10.875, 7.738], [2.923, 7.187, 7.731], [8.524, 3.521, 7.741], [9.642, 1.682, 7.741], [-1.57, 9.04, 7.749], [4.032, 5.357, 7.728], [-2.845, 7.468, 7.981], [8.37, 0.117, 7.972], [2.755, 3.791, 7.968], [8.027, 5.488, 8.32], [2.415, 9.159, 8.328], [1.745, 1.813, 8.311], [1.638, 5.654, 8.525], [7.248, 1.968, 8.516], [-3.965, 9.325, 8.516], [-1.087, 6.572, 8.841], [5.152, 10.226, 8.824], [4.492, 2.879, 8.808], [6.051, 6.444, 9.584], [0.445, 10.075, 9.654], [-0.228, 2.777, 9.58], [-2.337, 10.946, 9.868], [8.892, 3.574, 9.873], [3.285, 7.254, 9.866], [-3.202, 7.373, 10.054], [3.067, 11.045, 10.053], [2.391, 3.689, 10.041], [2.2, 9.053, 10.435], [7.766, 5.404, 10.462], [1.481, 1.736, 10.455], [0.149, 5.113, 11.124], [6.403, 8.789, 11.122], [5.725, 1.428, 11.058], [-3.573, 9.357, 10.684], [7.648, 2.001, 10.686], [2.059, 5.671, 10.695], [-1.063, 6.923, 10.775], [5.192, 10.591, 10.755], [4.538, 3.226, 10.734], [0.92, 7.495, 10.687], [6.504, 3.803, 10.578], [0.219, 0.136, 10.558], [-1.273, 3.516, 11.121], [-0.671, 10.903, 11.124], [4.994, 7.179, 11.139], [-1.538, 8.88, 11.211], [4.112, 5.169, 11.135], [9.686, 1.511, 11.225], [-2.285, 5.404, 11.442], [3.982, 9.064, 11.436], [3.294, 1.734, 11.447], [0.368, 2.546, 12.1], [6.65, 6.218, 12.101], [-3.702, 3.144, 13.154], [1.109, 9.953, 12.878], [2.827, 6.686, 13.172], [0.36, 1.977, 12.882], [-3.082, 10.512, 13.14], [6.649, 5.677, 12.902]], "held_atoms": [0, 1, 2, 3, 4, 5, 6, 7, 8, 9, 10, 11, 12, 13, 14, 15, 16, 17, 18, 19, 20, 21, 22, 23, 24, 25, 26, 27, 28, 29, 30, 31, 32, 33, 34, 35, 36, 37, 38, 39, 40, 41, 42, 43, 44], "kicked_atoms": [117], "direction_of_the_kick": [0, 0, 1], "moves_of_over_0.2_Å_by_the_end_of_the_trial_at_6.028_eV": {"O 95": [0.01, -0.09, 0.18], "Hf 106": [-0.12, -0.01, 0.17], "Br 117": [-0.4, 0.25, 3.63]}}, "notes_on_the_results": {"doubts": ["At 6.028 eV, Br came clear with no moment, though it has an odd number of electrons when neutral. So it's probably an ion there, and the binding that remains, 1.38 eV (23% of the kick), includes the cost of making it neutral. As an ion, it may leave after a weaker kick."]}, "run_times": ["r²SCAN relaxation in VASP (122 atoms): 866 s on 32 vCPUs (AMD EPYC).", "single point in VASP (r²SCAN), 8 runs (121 to 122 atoms): 97 to 959 s each on 32 vCPUs (AMD EPYC, Intel Xeon).", "single points of a free atom or molecule in VASP, in several spin states (r²SCAN) (1 atoms): 54 s on 16 vCPUs (AMD EPYC).", "a leg of a r²SCAN trajectory in VASP, 7 runs (122 atoms): 768 to 4,976 s each on 32 vCPUs (AMD EPYC, Intel Xeon).", "single points in VASP (r²SCAN, r²SCAN+rVV10, PBEsol, RPBE), 2 runs (121 to 122 atoms): 304 to 347 s each on 32 vCPUs (AMD EPYC).", "single points of a free atom or molecule in VASP, in several spin states (r²SCAN, r²SCAN+rVV10, PBEsol, RPBE) (1 atoms): 83 s on 16 vCPUs (AMD EPYC).", "r²SCAN single point in VASP, with Bader's charges by critic2 (122 atoms): 162 s on 32 vCPUs (AMD EPYC).", "single points in VASP (r²SCAN, HSE06), 2 runs (121 to 122 atoms): 1,081 to 1,727 s each on 32 vCPUs (AMD EPYC).", "single points of a free atom or molecule in VASP, in several spin states (r²SCAN, HSE06) (1 atoms): 62 s on 16 vCPUs (Intel Xeon)."]}